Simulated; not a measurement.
{"formula": "Sr2Pt3O8", "space_group": "R-3m", "property": "elastic stiffness", "method": {"name": "r²SCAN, from the stresses under strains of about 1% with the atoms relaxed, at 0 K", "program": "dft", "known_error": "In our tests of r²SCAN on semiconductors and insulators without moments, the bulk modulus was typically 6% from the measured one (167 crystals), and the shear modulus 4%, mostly too high (57)."}, "notes": ["The constants are the independent ones, in Voigt's notation, with x along a and y in the plane of a and b.", "The first three moduli are a polycrystal's, as Hill's means of Reuss's and Voigt's bounds, and they give the sound speeds and the Debye temperature. The hydrostatic bulk modulus is a single crystal's, in the limit of zero pressure. The minimum conductivity is Cahill's estimate of what vibrations alone would carry in the same solid fully disordered, at high temperature, and isn't the crystal's.", "An elastically stable crystal can still have unstable vibrations.", "The values leave out spin–orbit coupling."], "caution": "The crystal's structure or ground state is in some doubt; see the notes after the results.", "structure": {"cell": {"a": 6.322, "c": 16.121}, "sites": [["Sr", "6c", 0, 0, 0.3559], ["Pt", "9d", 0.5, 0, 0.5], ["O", "6c", 0, 0, 0.1082], ["O", "18h", 0.1471, 0.8529, 0.2327]], "relaxed_in": "r²SCAN", "starting_structure": "a calculated one, made by putting other elements into a structure from the Materials Project or the Crystallography Open Database and relaxing it with the learned potential PET-OMat"}, "values": {"bulk_modulus_GPa": 127, "shear_modulus_GPa": 41.1, "young_modulus_GPa": 111, "poisson_ratio": 0.35, "elastically_stable": true, "elastic_constants_GPa": {"C11": 227, "C12": 115, "C13": 85.0, "C33": 152, "C44": 29.2, "C14": -10.2}, "density_g_per_cm3": 7.93, "hydrostatic_bulk_modulus_GPa": 123, "bulk_modulus_bounds_GPa": [123, 131], "shear_modulus_bounds_GPa": [37.9, 44.3], "universal_anisotropy_index": 0.91, "bulk_over_shear_modulus": 3.08, "young_moduli_along_x_y_z_GPa": [147, 147, 110], "linear_compressibilities_along_x_y_z_per_TPa": [1.79, 1.79, 4.57], "longitudinal_sound_speed_km_per_s": 4.78, "transverse_sound_speed_km_per_s": 2.28, "mean_sound_speed_km_per_s": 2.56, "debye_temperature_K": 314, "minimum_lattice_thermal_conductivity_W_per_m_K": 0.88}, "ground_state": {"method": "r²SCAN", "program": "dft", "energy_above_hull_meV_per_atom": 0, "magnetic_order": "none"}, "notes_on_the_results": {"notes": ["The remaining notes are on the crystal's structure and ground state.", "In our tests on compounds of Rh, Ir, Pd, Pt or Au with oxygen or a halogen, so narrow a gap in r²SCAN was typically 45 to 65% narrower than HSE06's, which may itself be too wide."]}, "run_times": {"this_property": ["r²SCAN relaxation in a fixed cell for the elastic constants, 5 runs (13 atoms, 7×7×7 k-mesh): from 9 s (1 step) to 28 s (4 steps) on 16 vCPUs (AMD EPYC), summing to 98 s."]}}